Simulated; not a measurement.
{"material": "Nb₆C₅ on 4H-SiC(0001)", "family": "contacts to silicon carbide", "design": {"semiconductor": "4H-SiC", "face": "(0001)", "contact": "Nb6C5"}, "name": "Nb₆C₅ on 4H-SiC(0001)", "semiconductor": "4H-SiC", "semiconductor_face": "(0001)", "contact": "Nb6C5", "contact_structure": "relaxed from COD 1536531", "contact_space_group": "C2/m", "spin": "none, so any magnetic order is left out", "terminating_element": null, "segregated_element": null, "method": "Periodic cells of alternating semiconductor and contact, each with two interfaces and its own orientation of the contact, which takes the strain. The learned potential PET-MAD chose each cell's endings and arrangement. Our DFT code then relaxed all but the semiconductor's middle in r²SCAN (PAW, 480 eV). A barrier joins r²SCAN's Fermi level to the bulk's HSE06 band edges through the electrostatic potential in that middle, with spin–orbit coupling in the valence edge. It is the named face's, and the interface energy is the mean of that face's and the opposite one's. The interface energy is against the bulk semiconductor and the strained contact, whose strain energy is the learned potential's, at the chemical potentials given, which are in the middle of any range that is left free, and against the pure element for any added atoms. That with no reservoir has each cell at the potentials that favour it least, of those that the two crystals allow. A relaxation has settled once its forces are under 0.12 eV/Å and the next step promises under 0.03 eV, or once they are under 0.35 eV/Å and two steps have gained under 0.03 eV.", "check_against_measurements": {"summary": "This method failed its comparison with measurements on such contacts. Against 8 published barriers of cleanly laid or reacted contacts on bare 6H-SiC, it was 0.39 eV off (root mean square), and 0.18 eV too high on average. Seven more, on oxygen-covered 3C-SiC, were 0.71 eV too low. Over all 15, the difference between two contacts was 0.51 eV off, which is worse than the 0.41 eV of predicting none, and had the right sign in only 12 of 23 pairs that differ by 0.2 eV or more. Most compounds, and interface energies, are unchecked. The calculated gaps are 0.11 to 0.14 eV under the measured ones in Hara's thesis (Kyoto University). So these values are this method's, and aren't known to be a real contact's.", "properties": {}}, "notes": ["on this polar face the barrier is rough, as the potential's slope in the semiconductor's middle is followed in a straight line to the face", "every interface is clean and at 0 K; the search lets the outer 3 to 4 Å of each crystal mix, which for a reactive metal can take up most or all of the contact, as that may be only 11 Å thick", "the search is short and can miss the lowest arrangement, and the barriers have no image lowering or band bending", "the k-mesh is shifted to leave out the zone's centre, so states at a band's very edge aren't sampled; a negative barrier means that the Fermi level lies in the band, and its size is rough", "VASP supplied the band edges' small steps from the k-mesh to the true extrema, and the spin–orbit shift", "the search could add or remove outer atoms, so the element that meets the contact needn't be the one that usually ends this face"], "electron_barrier_eV": 0.48, "hole_barrier_eV": 2.65, "hse06_band_gap_eV": 3.14, "interface_energy_J_per_m2": 1.52, "interface_energy_with_no_reservoir_J_per_m2": 1.78, "values_are": "means over the cells", "cells_without_a_result": 0, "barrier_standard_error_eV": 0.19, "barrier_standard_error_is": "from the 0.27 eV by which such a contact's cells usually scatter", "chemical_potentials_against_the_elements_eV": {"Si": -0.36, "C": -0.36, "Nb": -1.08}, "cells": [{"contact_face": "(001)", "contact_strains_percent": [-2.8, -3.0], "area_angstrom2": 24.6, "formula": "C40Nb18Si27", "electron_barrier_eV": 0.35, "hole_barrier_eV": 2.78, "interface_energy_J_per_m2": 1.42, "rough_electron_barrier_at_the_opposite_face_eV": 0.56, "k_mesh": [6, 6, 1], "largest_force_eV_per_angstrom": 0.118, "relaxation_settled": true, "thickest_mixed_layer_angstrom": 0.0, "contact_atoms": 31, "contact_atoms_over_3.6_angstrom_from_the_semiconductors": 22, "structure_from_the_learned_potential": {"lattice_angstrom": [[0.0, 5.327, 0.0], [-4.614, -2.664, 0.0], [-0.001, -0.005, 37.713]], "species": ["Nb", "Nb", "Nb", "C", "C", "C", "Nb", "Nb", "Nb", "C", "C", "C", "Si", "Si", "Si", "C", "C", "C", "Si", "Si", "Si", "C", "C", "C", "Si", "Si", "Si", "C", "C", "C", "Si", "Si", "Si", "C", "C", "C", "Si", "Si", "Si", "C", "C", "C", "Si", "Si", "Si", "C", "C", "C", "Si", "Si", "Si", "C", "C", "C", "Si", "Si", "Si", "C", "C", "C", "Si", "Si", "Si", "Nb", "Nb", "Nb", "C", "C", "C", "Nb", "Nb", "Nb", "C", "C", "Nb", "Nb", "Nb", "C", "C", "C", "Nb", "Nb", "Nb", "C", "C"], "cartesian_positions_angstrom": [[-4.616, -0.964, -14.749], [-1.602, -0.852, -14.748], [-3.015, 1.811, -14.746], [-4.616, -2.656, -13.426], [-3.066, -0.01, -13.426], [-1.55, 2.654, -13.425], [-4.616, 0.886, -12.179], [-1.539, 0.886, -12.142], [-3.078, 3.55, -12.142], [-3.077, -0.002, -10.398], [-1.538, 2.662, -10.398], [-4.614, 2.661, -10.398], [-3.078, 1.772, -9.748], [-4.614, -0.888, -9.748], [-1.536, 4.436, -9.748], [-3.077, 1.774, -7.875], [-4.614, -0.89, -7.875], [-1.538, 4.437, -7.875], [-1.539, 0.886, -7.232], [-3.076, 3.55, -7.231], [-4.614, 0.886, -7.231], [-1.538, 0.887, -5.353], [-3.076, -1.777, -5.352], [-4.614, 0.888, -5.352], [-4.614, -0.889, -4.717], [-1.538, 4.439, -4.717], [-3.076, 1.775, -4.717], [-4.614, -0.888, -2.836], [-1.538, 4.44, -2.836], [-3.076, 1.776, -2.836], [-3.076, 0.0, -2.205], [0.0, 0.0, -2.205], [-1.538, 2.664, -2.205], [-3.076, 0.0, -0.312], [0.0, 0.0, -0.312], [-1.538, 2.664, -0.312], [-4.614, -0.888, 0.312], [-1.538, 4.44, 0.312], [-3.076, 1.776, 0.312], [-4.614, -0.888, 2.199], [-1.538, 4.44, 2.199], [-3.076, 1.776, 2.199], [-1.538, 0.888, 2.83], [-3.076, -1.776, 2.83], [-4.614, 0.888, 2.83], [-1.537, 0.889, 4.735], [-3.075, -1.775, 4.735], [-4.613, 0.89, 4.736], [-4.613, -0.886, 5.342], [-1.538, 4.441, 5.344], [-3.075, 1.777, 5.343], [-1.537, 4.441, 7.253], [-3.075, 1.777, 7.252], [-4.613, -0.885, 7.251], [-4.612, 2.666, 7.86], [-1.537, 2.666, 7.863], [-3.075, 0.002, 7.863], [-4.616, 2.665, 9.781], [-1.54, 2.665, 9.784], [-3.078, 0.001, 9.784], [-4.615, -0.89, 10.376], [-1.536, 4.442, 10.376], [-3.08, 1.778, 10.377], [-3.076, 0.001, 12.418], [-1.538, 2.665, 12.419], [-4.614, 2.666, 12.46], [-1.546, 0.891, 13.7], [-3.068, 3.554, 13.7], [-4.613, 0.879, 13.7], [-1.601, 4.401, 14.986], [-3.011, 1.737, 14.987], [-4.614, -0.816, 14.989], [-1.534, 2.662, 16.337], [-3.08, -0.001, 16.337], [-1.601, 0.921, 17.681], [-3.013, 3.584, 17.682], [-4.615, 0.811, 17.717], [-4.614, -0.892, 18.983], [-3.062, 1.77, 18.983], [-1.554, 4.434, 18.983], [-4.616, -2.597, 20.255], [-1.602, 2.623, 20.29], [-3.014, -0.04, 20.29], [-1.537, 0.878, 21.63], [-3.082, 3.542, 21.63]]}, "structure_relaxed_in_r2scan": {"lattice_angstrom": [[0.0, 5.327, 0.0], [-4.614, -2.664, 0.0], [-0.001, -0.023, 37.721]], "species": ["Nb", "Nb", "Nb", "C", "C", "C", "Nb", "Nb", "Nb", "C", "C", "C", "Si", "Si", "Si", "C", "C", "C", "Si", "Si", "Si", "C", "C", "C", "Si", "Si", "Si", "C", "C", "C", "Si", "Si", "Si", "C", "C", "C", "Si", "Si", "Si", "C", "C", "C", "Si", "Si", "Si", "C", "C", "C", "Si", "Si", "Si", "C", "C", "C", "Si", "Si", "Si", "C", "C", "C", "Si", "Si", "Si", "Nb", "Nb", "Nb", "C", "C", "C", "Nb", "Nb", "Nb", "C", "C", "Nb", "Nb", "Nb", "C", "C", "C", "Nb", "Nb", "Nb", "C", "C"], "cartesian_positions_angstrom": [[-4.614, -0.964, -14.761], [-1.605, -0.846, -14.764], [-3.005, 1.818, -14.761], [-4.615, -2.66, -13.427], [-3.072, -0.0, -13.432], [-1.541, 2.666, -13.425], [-4.616, 0.888, -12.187], [-1.538, 0.886, -12.138], [-3.074, 3.552, -12.139], [-3.075, -0.0, -10.397], [-1.54, 2.661, -10.395], [-4.612, 2.666, -10.395], [-3.078, 1.775, -9.762], [-4.614, -0.885, -9.763], [-1.536, 4.438, -9.766], [-3.077, 1.775, -7.873], [-4.614, -0.887, -7.873], [-1.537, 4.439, -7.875], [-1.539, 0.888, -7.243], [-3.076, 3.552, -7.243], [-4.614, 0.888, -7.24], [-1.538, 0.888, -5.349], [-3.076, -1.776, -5.35], [-4.614, 0.888, -5.348], [-4.614, -0.888, -4.724], [-1.538, 4.439, -4.724], [-3.076, 1.776, -4.724], [-4.614, -0.888, -2.836], [-1.538, 4.44, -2.836], [-3.076, 1.776, -2.836], [-3.076, 0.0, -2.205], [0.0, 0.0, -2.205], [-1.538, 2.664, -2.205], [-3.076, 0.0, -0.312], [0.0, 0.0, -0.312], [-1.538, 2.664, -0.312], [-4.614, -0.888, 0.312], [-1.538, 4.44, 0.312], [-3.076, 1.776, 0.312], [-4.614, -0.888, 2.199], [-1.538, 4.44, 2.199], [-3.076, 1.776, 2.199], [-1.538, 0.888, 2.83], [-3.076, -1.776, 2.83], [-4.614, 0.888, 2.83], [-1.538, 0.89, 4.725], [-3.076, -1.774, 4.725], [-4.614, 0.889, 4.725], [-4.614, -0.886, 5.344], [-1.538, 4.441, 5.343], [-3.076, 1.778, 5.343], [-1.538, 4.442, 7.234], [-3.077, 1.779, 7.234], [-4.614, -0.885, 7.235], [-4.615, 2.666, 7.856], [-1.539, 2.666, 7.86], [-3.076, 0.003, 7.859], [-4.614, 2.667, 9.747], [-1.538, 2.667, 9.751], [-3.075, 0.004, 9.75], [-4.612, -0.889, 10.394], [-1.534, 4.445, 10.395], [-3.081, 1.782, 10.395], [-3.076, 0.001, 12.498], [-1.534, 2.666, 12.495], [-4.613, 2.669, 12.535], [-1.547, 0.898, 13.765], [-3.066, 3.562, 13.764], [-4.615, 0.877, 13.764], [-1.606, 4.403, 15.052], [-3.011, 1.742, 15.049], [-4.614, -0.808, 15.056], [-1.529, 2.666, 16.378], [-3.086, 0.007, 16.378], [-1.601, 0.911, 17.709], [-3.01, 3.575, 17.71], [-4.612, 0.806, 17.752], [-4.614, -0.897, 19.014], [-3.064, 1.769, 19.012], [-1.551, 4.431, 19.018], [-4.618, -2.596, 20.276], [-1.606, 2.624, 20.313], [-3.013, -0.041, 20.314], [-1.531, 0.867, 21.644], [-3.086, 3.532, 21.645]]}}, {"contact_face": "(13-1)", "contact_strains_percent": [-2.6, -2.9], "area_angstrom2": 49.2, "formula": "C79Nb36Si54", "electron_barrier_eV": 0.61, "hole_barrier_eV": 2.53, "interface_energy_J_per_m2": 1.62, "rough_electron_barrier_at_the_opposite_face_eV": 0.6, "k_mesh": [4, 4, 1], "largest_force_eV_per_angstrom": 0.053, "relaxation_settled": true, "thickest_mixed_layer_angstrom": 0.0, "contact_atoms": 61, "contact_atoms_over_3.6_angstrom_from_the_semiconductors": 44, "structure_from_the_learned_potential": {"lattice_angstrom": [[-6.152, 0.0, 0.0], [1.538, -7.991, 0.0], [-0.012, -0.01, 37.692]], "species": ["Nb", "Nb", "Nb", "Nb", "Nb", "Nb", "C", "C", "C", "C", "C", "Nb", "Nb", "Nb", "Nb", "Nb", "Nb", "C", "C", "C", "C", "C", "C", "Si", "Si", "Si", "Si", "Si", "Si", "C", "C", "C", "C", "C", "C", "Si", "Si", "Si", "Si", "Si", "Si", "C", "C", "C", "C", "C", "C", "Si", "Si", "Si", "Si", "Si", "Si", "C", "C", "C", "C", "C", "C", "Si", "Si", "Si", "Si", "Si", "Si", "C", "C", "C", "C", "C", "C", "Si", "Si", "Si", "Si", "Si", "Si", "C", "C", "C", "C", "C", "C", "Si", "Si", "Si", "Si", "Si", "Si", "C", "C", "C", "C", "C", "C", "Si", "Si", "Si", "Si", "Si", "Si", "C", "C", "C", "C", "C", "C", "Si", "Si", "Si", "Si", "Si", "Si", "C", "C", "C", "C", "C", "C", "Si", "Si", "Si", "Si", "Si", "Si", "Nb", "Nb", "Nb", "Nb", "Nb", "Nb", "C", "C", "C", "C", "C", "Nb", "Nb", "Nb", "Nb", "Nb", "Nb", "C", "C", "C", "C", "C", "Nb", "Nb", "Nb", "Nb", "Nb", "Nb", "C", "C", "C", "C", "C", "Nb", "Nb", "Nb", "Nb", "Nb", "Nb", "C", "C", "C", "C", "C"], "cartesian_positions_angstrom": [[-3.08, -3.483, -14.824], [-1.514, -6.218, -14.82], [-4.638, -6.258, -14.805], [-4.59, -0.855, -14.699], [0.003, -3.606, -14.695], [-1.564, -0.876, -14.691], [-3.084, -0.005, -13.415], [-0.002, -5.313, -13.408], [-1.543, -2.687, -13.392], [-4.61, -2.681, -13.389], [-4.606, -7.978, -13.387], [-0.003, -7.073, -12.149], [0.001, -1.778, -12.137], [-3.075, -7.122, -12.137], [-1.528, -4.43, -12.132], [-4.63, -4.43, -12.132], [-3.078, -1.81, -12.132], [-3.077, -5.332, -10.42], [-3.072, -0.003, -10.395], [1.532, -7.992, -10.395], [-1.54, -2.663, -10.393], [-4.614, -2.663, -10.392], [-0.001, -5.336, -10.391], [-0.0, -3.558, -9.752], [-3.076, -3.559, -9.748], [-4.613, -0.886, -9.748], [-4.612, -6.216, -9.748], [-1.54, -6.218, -9.747], [-1.539, -0.888, -9.742], [-3.077, -3.556, -7.876], [-4.612, -6.217, -7.876], [-0.0, -3.554, -7.876], [-1.541, -6.217, -7.876], [-4.615, -0.889, -7.874], [-1.538, -0.889, -7.871], [-0.0, -7.104, -7.233], [-1.538, -4.442, -7.232], [-4.615, -4.442, -7.232], [-3.076, -1.778, -7.233], [-0.0, -1.779, -7.232], [-3.076, -7.106, -7.231], [0.0, -7.103, -5.353], [-1.538, -4.44, -5.353], [-3.076, -7.104, -5.352], [-4.614, -4.44, -5.352], [0.0, -1.776, -5.353], [-3.076, -1.777, -5.353], [-4.614, -6.216, -4.718], [0.0, -3.552, -4.717], [-1.538, -6.216, -4.718], [-3.076, -3.553, -4.718], [-4.614, -0.889, -4.717], [-1.538, -0.889, -4.718], [-4.614, -6.215, -2.836], [0.0, -3.552, -2.836], [-1.538, -6.215, -2.836], [-3.076, -3.552, -2.836], [-4.614, -0.888, -2.836], [-1.538, -0.888, -2.836], [-3.076, -5.327, -2.205], [-4.614, -2.664, -2.205], [0.0, -5.327, -2.205], [-1.538, -2.664, -2.205], [-1.538, -7.991, -2.205], [0.0, 0.0, -2.205], [-3.076, -5.327, -0.312], [-4.614, -2.664, -0.312], [0.0, -5.327, -0.312], [-1.538, -2.664, -0.312], [-1.538, -7.991, -0.312], [0.0, 0.0, -0.312], [-4.614, -6.215, 0.312], [0.0, -3.552, 0.312], [-1.538, -6.215, 0.312], [-3.076, -3.552, 0.312], [-4.614, -0.888, 0.312], [-1.538, -0.888, 0.312], [-4.614, -6.215, 2.199], [0.0, -3.552, 2.199], [-1.538, -6.215, 2.199], [-3.076, -3.552, 2.199], [-4.614, -0.888, 2.199], [-1.538, -0.888, 2.199], [0.0, -7.103, 2.83], [-1.538, -4.44, 2.83], [-3.076, -7.103, 2.83], [-4.614, -4.44, 2.83], [0.0, -1.776, 2.83], [-3.076, -1.776, 2.83], [0.0, -7.102, 4.734], [-1.537, -4.438, 4.735], [-3.075, -7.102, 4.735], [-4.613, -4.438, 4.735], [0.001, -1.775, 4.735], [-3.075, -1.775, 4.735], [-4.613, -6.214, 5.343], [0.0, -3.55, 5.344], [-1.537, -6.214, 5.343], [-3.075, -3.55, 5.344], [-4.613, -0.887, 5.343], [-1.537, -0.887, 5.343], [-1.537, -6.214, 7.25], [-1.536, -0.886, 7.25], [-4.612, -6.213, 7.25], [-4.613, -0.886, 7.251], [0.001, -3.549, 7.252], [-3.074, -3.55, 7.253], [-3.074, 0.002, 7.861], [0.001, -5.326, 7.862], [-6.15, 0.003, 7.862], [-3.075, -5.327, 7.864], [-4.612, -2.661, 7.864], [-1.537, -2.66, 7.865], [-3.077, 0.002, 9.775], [-0.002, -5.328, 9.776], [-0.002, 0.003, 9.777], [-3.078, -5.329, 9.781], [-1.539, -2.661, 9.783], [-4.616, -2.661, 9.785], [-0.001, -3.556, 10.373], [-3.077, -3.554, 10.374], [-4.615, -0.881, 10.374], [-1.539, -0.879, 10.377], [-1.535, -6.218, 10.378], [-4.619, -6.217, 10.38], [-0.004, -5.298, 12.392], [-6.134, -0.015, 12.396], [-3.091, -0.015, 12.395], [-1.538, -2.628, 12.414], [-4.612, -2.667, 12.428], [-3.073, -5.36, 12.432], [-4.629, -4.462, 13.659], [-0.007, -1.754, 13.664], [-3.068, -1.746, 13.668], [-3.075, -7.124, 13.675], [-1.524, -4.445, 13.681], [-3.047, -3.568, 14.928], [-4.619, -0.834, 14.934], [-0.026, -3.584, 14.938], [-4.595, -6.176, 15.036], [-1.557, -6.218, 15.056], [-1.536, -0.948, 15.06], [-3.084, -5.326, 16.298], [-3.088, -0.022, 16.32], [-1.542, -2.669, 16.317], [0.005, -5.307, 16.324], [-6.145, -0.007, 16.342], [-1.547, -4.37, 17.572], [0.029, -7.12, 17.582], [-3.108, -7.154, 17.594], [-3.053, -1.727, 17.704], [-0.034, -1.768, 17.72], [-4.614, -4.519, 17.721], [-1.55, -0.89, 18.955], [-0.013, -3.579, 18.963], [-4.62, -6.221, 18.971], [-4.614, -0.873, 18.98], [-3.076, -3.562, 18.986], [-4.626, -7.924, 20.225], [-4.591, -2.682, 20.226], [-1.573, -2.723, 20.242], [0.019, -5.286, 20.35], [-3.115, -5.321, 20.366], [-3.081, -0.08, 20.372], [-4.63, -4.445, 21.608], [-3.093, -7.136, 21.621], [-3.086, -1.784, 21.624], [-1.54, -4.43, 21.629], [-0.004, -7.118, 21.642]]}, "structure_relaxed_in_r2scan": {"lattice_angstrom": [[-6.152, 0.0, 0.0], [1.538, -7.991, 0.0], [-0.009, -0.02, 37.703]], "species": ["Nb", "Nb", "Nb", "Nb", "Nb", "Nb", "C", "C", "C", "C", "C", "Nb", "Nb", "Nb", "Nb", "Nb", "Nb", "C", "C", "C", "C", "C", "C", "Si", "Si", "Si", "Si", "Si", "Si", "C", "C", "C", "C", "C", "C", "Si", "Si", "Si", "Si", "Si", "Si", "C", "C", "C", "C", "C", "C", "Si", "Si", "Si", "Si", "Si", "Si", "C", "C", "C", "C", "C", "C", "Si", "Si", "Si", "Si", "Si", "Si", "C", "C", "C", "C", "C", "C", "Si", "Si", "Si", "Si", "Si", "Si", "C", "C", "C", "C", "C", "C", "Si", "Si", "Si", "Si", "Si", "Si", "C", "C", "C", "C", "C", "C", "Si", "Si", "Si", "Si", "Si", "Si", "C", "C", "C", "C", "C", "C", "Si", "Si", "Si", "Si", "Si", "Si", "C", "C", "C", "C", "C", "C", "Si", "Si", "Si", "Si", "Si", "Si", "Nb", "Nb", "Nb", "Nb", "Nb", "Nb", "C", "C", "C", "C", "C", "Nb", "Nb", "Nb", "Nb", "Nb", "Nb", "C", "C", "C", "C", "C", "Nb", "Nb", "Nb", "Nb", "Nb", "Nb", "C", "C", "C", "C", "C", "Nb", "Nb", "Nb", "Nb", "Nb", "Nb", "C", "C", "C", "C", "C"], "cartesian_positions_angstrom": [[-3.074, -3.467, -14.847], [-1.522, -6.224, -14.824], [-4.64, -6.252, -14.808], [-4.594, -0.84, -14.711], [0.011, -3.614, -14.702], [-1.569, -0.862, -14.714], [-3.072, -0.013, -13.417], [-0.004, -5.307, -13.405], [-1.543, -2.675, -13.415], [-4.608, -2.665, -13.41], [-4.616, -7.987, -13.392], [0.007, -7.092, -12.175], [-0.002, -1.767, -12.145], [-3.072, -7.157, -12.131], [-1.516, -4.416, -12.141], [-4.642, -4.4, -12.136], [-3.073, -1.79, -12.145], [-3.076, -5.326, -10.444], [-3.072, -0.002, -10.387], [1.532, -7.989, -10.381], [-1.535, -2.66, -10.385], [-4.618, -2.663, -10.382], [-0.001, -5.325, -10.377], [-0.003, -3.554, -9.754], [-3.076, -3.555, -9.773], [-4.616, -0.886, -9.762], [-4.614, -6.213, -9.775], [-1.538, -6.215, -9.775], [-1.538, -0.884, -9.76], [-3.076, -3.557, -7.878], [-4.61, -6.213, -7.878], [-0.002, -3.551, -7.864], [-1.543, -6.215, -7.879], [-4.615, -0.89, -7.869], [-1.539, -0.89, -7.868], [-0.0, -7.103, -7.249], [-1.539, -4.442, -7.243], [-4.614, -4.441, -7.243], [-3.077, -1.779, -7.245], [-0.001, -1.777, -7.239], [-3.076, -7.105, -7.244], [-0.0, -7.105, -5.351], [-1.539, -4.443, -5.348], [-3.076, -7.105, -5.348], [-4.613, -4.441, -5.348], [0.0, -1.778, -5.345], [-3.076, -1.78, -5.348], [-4.614, -6.216, -4.725], [-0.001, -3.554, -4.725], [-1.538, -6.217, -4.725], [-3.076, -3.553, -4.724], [-4.614, -0.889, -4.725], [-1.538, -0.89, -4.726], [-4.614, -6.215, -2.836], [0.0, -3.552, -2.836], [-1.538, -6.215, -2.836], [-3.076, -3.552, -2.836], [-4.614, -0.888, -2.836], [-1.538, -0.888, -2.836], [-3.076, -5.327, -2.205], [-4.614, -2.664, -2.205], [0.0, -5.327, -2.205], [-1.538, -2.664, -2.205], [-1.538, -7.991, -2.205], [0.0, 0.0, -2.205], [-3.076, -5.327, -0.312], [-4.614, -2.664, -0.312], [0.0, -5.327, -0.312], [-1.538, -2.664, -0.312], [-1.538, -7.991, -0.312], [0.0, 0.0, -0.312], [-4.614, -6.215, 0.312], [0.0, -3.552, 0.312], [-1.538, -6.215, 0.312], [-3.076, -3.552, 0.312], [-4.614, -0.888, 0.312], [-1.538, -0.888, 0.312], [-4.614, -6.215, 2.199], [0.0, -3.552, 2.199], [-1.538, -6.215, 2.199], [-3.076, -3.552, 2.199], [-4.614, -0.888, 2.199], [-1.538, -0.888, 2.199], [0.0, -7.103, 2.83], [-1.538, -4.44, 2.83], [-3.076, -7.103, 2.83], [-4.614, -4.44, 2.83], [0.0, -1.776, 2.83], [-3.076, -1.776, 2.83], [0.001, -7.107, 4.721], [-1.538, -4.441, 4.723], [-3.075, -7.105, 4.722], [-4.613, -4.441, 4.723], [0.001, -1.777, 4.724], [-3.075, -1.776, 4.724], [-4.614, -6.217, 5.347], [0.001, -3.552, 5.35], [-1.536, -6.217, 5.347], [-3.076, -3.55, 5.349], [-4.613, -0.888, 5.352], [-1.537, -0.888, 5.352], [-1.536, -6.218, 7.231], [-1.537, -0.888, 7.243], [-4.614, -6.217, 7.231], [-4.614, -0.887, 7.242], [0.002, -3.552, 7.238], [-3.077, -3.548, 7.236], [-3.076, 0.001, 7.872], [0.001, -5.328, 7.864], [-6.15, 0.003, 7.873], [-3.075, -5.326, 7.852], [-4.615, -2.66, 7.876], [-1.537, -2.666, 7.871], [-3.077, 0.007, 9.759], [0.001, -5.327, 9.743], [0.003, 0.01, 9.762], [-3.074, -5.322, 9.724], [-1.538, -2.665, 9.758], [-4.616, -2.659, 9.764], [0.001, -3.561, 10.406], [-3.08, -3.559, 10.393], [-4.613, -0.881, 10.422], [-1.537, -0.884, 10.383], [-1.542, -6.204, 10.387], [-4.607, -6.199, 10.392], [-0.002, -5.302, 12.438], [-6.147, -0.016, 12.443], [-3.088, -0.009, 12.439], [-1.544, -2.64, 12.472], [-4.617, -2.656, 12.486], [-3.076, -5.343, 12.524], [-4.625, -4.44, 13.7], [-0.015, -1.752, 13.722], [-3.071, -1.756, 13.722], [-3.078, -7.128, 13.722], [-1.531, -4.422, 13.737], [-3.046, -3.576, 14.996], [-4.613, -0.817, 14.984], [-0.031, -3.578, 14.981], [-4.602, -6.173, 15.083], [-1.543, -6.213, 15.081], [-1.545, -0.926, 15.112], [-3.083, -5.335, 16.333], [-3.086, -0.009, 16.34], [-1.535, -2.664, 16.353], [0.008, -5.301, 16.37], [-6.144, -0.004, 16.369], [-1.545, -4.364, 17.609], [0.026, -7.141, 17.606], [-3.102, -7.158, 17.608], [-3.06, -1.724, 17.733], [-0.028, -1.754, 17.748], [-4.616, -4.52, 17.754], [-1.554, -0.887, 18.984], [-0.013, -3.582, 18.972], [-4.623, -6.217, 18.993], [-4.612, -0.865, 19.016], [-3.073, -3.563, 18.999], [-4.62, -7.916, 20.237], [-4.596, -2.702, 20.23], [-1.571, -2.734, 20.239], [0.016, -5.279, 20.384], [-3.118, -5.307, 20.399], [-3.083, -0.094, 20.393], [-4.633, -4.445, 21.63], [-3.096, -7.136, 21.621], [-3.086, -1.778, 21.631], [-1.542, -4.434, 21.658], [0.002, -7.115, 21.645]]}}], "notes_on_the_results": {"notes": ["the search could add or remove atoms at the chemical potentials given, as if from a reservoir, and the interface energy includes what that gained; had the two crystals been their only source, with pure elements left over, the same cells would give 1.78 J/m², or less if those elements reacted in turn"]}, "run_times": ["structure search with the learned potential PET-MAD, 3 runs (85 to 208 atoms): 333 to 1,129 s each on 16 vCPUs (AMD EPYC, Intel Xeon).", "r²SCAN relaxation in our DFT code, 2 runs (85 to 169 atoms): 126 to 199 s each on 16 vCPUs (AMD EPYC).", "r²SCAN single point in our DFT code (85 atoms): 126 s on 16 vCPUs (AMD EPYC).", "r²SCAN single point in our DFT code (169 atoms): 194 s on 16 vCPUs (AMD EPYC)."]}